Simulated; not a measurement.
{"formula": "Ag3CuF6", "space_group": "R-3", "property": "refractive index and optical absorption", "method": {"name": "r²SCAN by independent particles, moved to HSE06's gap, without excitons, local fields, phonons or spin–orbit coupling", "program": "dft", "known_error": "We have no test on magnets, and in our tests on 54 other crystals with direct gaps over 1.2 eV, it missed the refractive index measured below the gap by 3% on average."}, "notes": ["The onsets share the error of HSE06's gap. In our tests on 44 magnetic insulators of 3d metals, HSE06 missed the measured gap, mostly an edge of absorption, by 0.7 eV on average, and was usually too wide.", "The remaining notes are on the crystal's structure and ground state.", "r²SCAN can choose the wrong magnetic order, or give one to a crystal that really has none."], "caution": "Some of these results are doubtful; see the notes after them.", "structure": {"cell": {"a": 9.655, "c": 10.754}, "sites": [["Ag", "18f", 0.0393, 0.2802, 0.2024], ["Cu", "3a", 0, 0, 0], ["Cu", "3b", 0, 0, 0.5], ["F", "18f", 0.0162, 0.1736, 0.4007], ["F", "18f", 0.0226, 0.1729, 0.8962]], "relaxed_in": "r²SCAN", "starting_structure": "a calculated one from the Alexandria database"}, "values": {"refractive_index_at_long_wavelengths": 2.39, "electronic_permittivity": 5.7, "refractive_index_at_589_nm": 1.51, "refractive_index_at_589_nm_by_polarisation": {"across c": 1.63, "along c": 1.25}, "birefringence_at_long_wavelengths": 0.074, "birefringence_at_589_nm": 0.382, "abbe_number": null, "onset_of_direct_absorption_at_1_per_μm_eV": 1.69, "onset_above_band_gap_eV": 0.0, "onset_of_direct_absorption_at_10_per_μm_eV": 1.7, "direct_absorption_at_589_nm_per_μm": 56, "efficiency_of_an_ideal_solar_cell_0.5_μm_thick_by_direct_absorption_percent": 28.6}, "ground_state": {"method": "r²SCAN", "program": "dft", "energy_above_hull_meV_per_atom": 25, "magnetic_order": "antiferromagnetic"}, "notes_on_the_results": {"notes": ["Every transition is moved up by 0.99 eV, which makes the least direct gap 1.69 eV, as in HSE06. That is also its band gap.", "The transition across r²SCAN's least direct gap is weak: its Kane energy 2|p|²/m is 0.09 eV, as a mean over polarisations (0.11 across c and 0.06 along c). That is summed over the 3 transitions within about 0.03 eV of the lowest. No transition at that point up to 3.0 eV higher has a mean Kane energy of 1 eV. But absorption is strong just above that gap, so the transition across the least direct gap doesn't describe the edge.", "Up to 9 eV, the mean ε₂, smoothed by 0.1 eV, has peaks of 17 at 1.9 eV, 1.3 at 5.4 eV and 2.0 at 6.7 eV.", "Light of 589 nm lies above the direct gap, so the index there is the real part of a complex one, which we haven't tested and which can change fast with the wavelength. The mean index doesn't rise from 656 nm to 486, where it is 3.83 and 1.18, so it has no Abbe number.", "Sunlight (AM1.5G) offers 22.9 mA/cm² above the band gap of 1.69 eV, of which a film 500 nm thick on a mirror, with no reflection at its front, absorbs 22.4. With only the radiative loss of a perfect absorber with that gap, a film's efficiency would be 28.6%. That is as uncertain as the absorption near the edge.", "The shift exceeds the gap that it corrects, so the strength of the absorption near the edge is uncertain. Where that absorption is strong, the index is uncertain too, even at long wavelengths. In a magnet one shift for all transitions is crude, and those within an ion's own shell, which colour many such crystals, are missing.", "The remaining notes are on the crystal's structure and ground state.", "The crystal lies 25 meV per atom above another structure of this formula, one from OQMD in space group P2_1/c.", "Without a U, the gap in r²SCAN of a compound with moments on an open d shell can be several times too narrow."]}, "run_times": {"this_property": ["HSE06 single point with band energies (40 atoms, 16 k-points, bands at 3 k-points, spin-polarised): 2.5 min on 32 vCPUs (AMD EPYC).", "r²SCAN single point with independent-particle optics (40 atoms, 4×4×4 k-mesh, 358 bands, k·p interpolation between the k-points, spin-polarised): 2.1 min on 16 vCPUs (AMD EPYC).", "r²SCAN single point with independent-particle optics (40 atoms, 4×4×4 k-mesh, 1 k-point for the optics, 52 empty bands, spin-polarised): 2.6 min on 16 vCPUs (AMD EPYC).", "Together these used 2.6 vCPU-hours."]}}